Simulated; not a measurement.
{"formula": "ZrO2", "space_group": "P2_1/c", "property": "point defect", "of": {"defect": "interstitial Cr"}, "method": {"name": "HSE06 supercell at one k-point, with the atoms relaxed from where r²SCAN left them after a search in PBEsol, and corrected for its size, with r²SCAN's changes of energy in a larger supercell of 144 atoms", "program": "VASP 6.6.1, with our DFT code for the band gap and the permittivities, and pydefect 0.10.1 for the correction", "known_error": "Twelve levels of V to Ni in five semiconductors, none an oxide or halide, lay 0.2 eV too near the valence band on average and up to 0.75; those tests had no larger supercell and no relaxation in the hybrid. This method failed a later check on impurities of many sorts, though it would have passed without the cases in Ge. It missed 11 of 52 measured levels, and we allowed at most a fifth. With each missed one put at a band edge, it was off by 17% of the gap on average, and a guess of mid-gap by 24%. That leaves out 54 more, which it hadn't settled or hadn't been run for. Of the 33 in hosts other than Ge it missed 2, and was off by 9%, against that guess's 24%."}, "notes": ["Charges from +6 to 0 were calculated, in a supercell of 72 atoms whose images lie 9.6 Å apart. There, at one mean-value k-point, away from Γ, VASP relaxed 57 defect structures with PBEsol, and then, with r²SCAN, the best at each charge that the defect held. A relaxation stops, often at its first step in the second functional, once it is predicted to gain under 4 meV more in the first or 8 meV in the second, and that gain is counted. One that runs out of steps may have up to 50 meV left. The size correction (after Kumagai and Oba) uses a static permittivity of 17 to 23 by axis.", "Where Cr has a partly filled d or f shell, its levels are less sure, since its starting structures and spins come from semilocal functionals, and a hybrid too can misplace such a shell.", "Only its likeliest places were calculated, so a lower one may have been missed. Only the nearest neighbours are listed, so longer bonds may be left out.", "The remaining notes are on the crystal's structure and ground state.", "The gap in r²SCAN is typically 20 to 30% too narrow, by our tests."], "caution": "Some of these results are doubtful; see the notes after them.", "structure": {"cell": {"a": 5.154, "b": 5.225, "c": 5.332, "beta": 99.41}, "sites": [["Zr", "4e", 0.2239, 0.0422, 0.2903], ["O", "4e", 0.0503, 0.7427, 0.5222], ["O", "4e", 0.4313, 0.1674, 0.6551]], "relaxed_in": "r²SCAN", "starting_structure": "a measured one from the Crystallography Open Database"}, "values": {"host_band_gap_eV": 5.26, "stable_charges": [4, 3, 2, 1, 0], "further_charges_may_be_stable": true, "transition_levels": [{"charges": "+4/+3", "above_valence_band_eV": 0.76, "below_conduction_band_eV": 4.5}, {"charges": "+3/+2", "above_valence_band_eV": 2.21, "below_conduction_band_eV": 3.05}, {"charges": "+2/+1", "above_valence_band_eV": 3.77, "below_conduction_band_eV": 1.48}, {"charges": "+1/0", "above_valence_band_eV": null, "below_conduction_band_eV": null}], "capture_of_a_carrier": {"charge_before": 3, "captures": "electron", "zero_phonon_line_eV": 3.05, "relaxation_energy_eV": 1.51, "mean_phonon_energy_meV": 56, "huang_rhys_factor": 26.9, "classical_barrier_to_nonradiative_capture_eV": 0.39, "emission_peak_if_radiative_eV": 1.54, "emission_width_at_300_K_eV": 0.77}}, "ground_state": {"method": "r²SCAN", "program": "our DFT code", "energy_above_hull_meV_per_atom": 0, "magnetic_order": "none"}, "notes_on_the_results": {"notes": ["VASP then relaxed the perfect cell and eight of the defect's structures in HSE06, on the same lattice. The perfect cell's atoms moved by up to 0.01 Å, which gained 0.03 eV, and the defect's structures were given the same moves beforehand. The valence-band top is the perfect cell's highest level, moved by r²SCAN's step from its k-point to the true top. The gap of 5.26 eV is HSE06's by our DFT code on r²SCAN's structure, plus the 0.05 eV by which relaxing widened it at the cell's k-point.", "With r²SCAN, VASP also relaxed the states that are stable or nearly so in a larger supercell, of 144 atoms whose images lie 12.5 Å apart, and corrected them likewise. That changed their energies by +0.03 eV at +6, 0.00 eV at +5, −0.06 eV at +4, −0.11 eV at +3, −0.02 eV at +2, −0.04 eV at +1 and +0.02 eV at 0. HSE06 wasn't run in that cell, and its energies at those charges are given the same changes.", "As the Fermi level rises through the gap, the defect's charge goes from +4 to +3, then +2, then +1, then 0. (+4/+3) lies 0.76 eV above the valence-band top and 4.50 eV below the conduction-band bottom. (+3/+2) lies 2.21 eV above the valence-band top and 3.05 eV below the conduction-band bottom. (+2/+1) lies 3.77 eV above the valence-band top and 1.48 eV below the conduction-band bottom. (+1/0) isn't settled: at a charge of 0, a further electron may well be held like the one before it, but this method can't show by how much. It isn't known whether the defect can turn negative.", "Counting from the valence-band top, the study from r²SCAN's energies, in HSE06's gap of 5.21 eV on r²SCAN's structure, has (+5/+4) at 0.41 eV; (+4/+3) at 1.12 eV; (+3/+2) at 2.37 eV; (+2/+1) at 3.53 eV; (+1/0) not settled.", "At a charge of +4, with two unpaired electrons and 92% of the atoms' spin on one Cr, it has 5 O at 1.78 to 1.96 Å. At a charge of +3, with three unpaired electrons and 94% of the atoms' spin on one Cr, it has 5 O at 1.90 to 2.02 Å. At a charge of +2, with four unpaired electrons and 93% of the atoms' spin on one Cr, it has 4 O at 1.93 to 1.97 Å. At a charge of +1, with three unpaired electrons and 89% of the atoms' spin on one Cr, it has 4 O at 1.98 Å.", "The defect's own relaxation in HSE06 gained 0.09 eV at +6, 0.07 eV at +5, 0.04 eV at +4, 0.02 eV at +3, 0.03 eV at +2, 0.05 eV at +1 and 0.01 eV at 0.", "At a charge of +3 the defect can capture an electron from the conduction-band bottom, which frees 3.05 eV. The atoms then move, by 2.7 amu^½ Å in mass-weighted distance, and give 1.51 eV to phonons, so the emission peaks at 1.54 eV. Of that relaxation, 0.30 eV is the correction for the cell's size, mostly for the ions' polarisation beyond it. The motion and its forces are only those within the cell. By the forces that set off that motion, the phonons' mean energy is 56 meV, and so the Huang–Rhys factor is 27. That makes the band 0.69 eV wide at half its height in the cold, and 0.77 eV at 300 K. The two states' parabolas cross 0.39 eV up, which is the classical barrier to capture without light. Any error in HSE06's gap passes into these energies. Stiff modes rule the phonons' mean energy, so the Huang–Rhys factor is a lower bound. This isn't the light of a transition within Cr's own d or f shells, which wasn't calculated. In our one test, HSE06 put the emission of C in GaN 0.6 eV too low.", "These further numbers aren't settled. By HSE06's own states, at +6, +5, +4, +3, +2, +1 and 0, (+1/0) lies 0.42 eV inside the conduction band.", "HSE06 often makes so wide a gap too narrow, by a few tenths of an eV or, in the widest, by over 2 eV, so levels may lie further from one edge or both than is given, and one just inside the true gap may be missed.", "The functionals r²SCAN and HSE06 agree that this defect can turn positive (a donor level), but not on its charges: in r²SCAN it is stable at a charge of +5, +4, +3, +2, +1 and 0; in HSE06 at +4, +3, +2, +1 and 0. A level counts here however deep it is, and needn't dope the crystal. Further charges may be stable in each. Of the levels that can be compared, (+4/+3) differs most: r²SCAN and HSE06 put it 21% and 14% of the way up their gaps, and differ by 7% of the gap. Levels that aren't settled in r²SCAN or HSE06 are left out of this comparison, and the functionals may differ more on those. These results aren't independent: the hybrid starts from r²SCAN's structures and spins and tries no other charge, and r²SCAN takes HSE06's band edges. The defect wasn't calculated in DD-RSH-CAM.", "Across a series of dopants between the atoms in this crystal, r²SCAN, HSE06 and DD-RSH-CAM mostly agree on the trend of the levels that all three give as values. Among 5 dopants, 18 pairs of those levels have the same charges and lie at least 5% of the gap apart in some functional, and all three put 17 of these pairs in the same order. That leaves out any level that one of them doesn't settle, on which they may agree less. On whether a dopant can turn positive, negative, both or neither anywhere in the gap, they agree for 6 of the 6 whose stable charges all three give."]}, "run_times": {"this_property": ["Our DFT code, r²SCAN single point (12 atoms, 72 k-points): 8 s on 4 vCPUs (AMD EPYC).", "Our DFT code, HSE06 single point with band energies (12 atoms, 40 k-points, bands at 5 k-points): 29 s on 16 vCPUs (AMD EPYC).", "Our DFT code, r²SCAN single point with band energies (12 atoms, 126 k-points, bands at 4 k-points): 7 s on 4 vCPUs (AMD EPYC).", "Our DFT code, r²SCAN DFPT Γ-point phonons, permittivity and Born charges with their ground state (12 atoms, 72 k-points, further k-points of its own for the field's response): 28 s on 16 vCPUs (Intel Xeon).", "pydefect, finite-size charge corrections, 68 runs: 1 to 4 s each on 4 vCPUs, summing to 2.5 min.", "Its runs, timed or not, include those on the perfect crystal, and the semilocal search for the defect's structures."]}}